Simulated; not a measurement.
{"series": "Si(CH3)2(OC(CF3)(CHC(CF3)(O)))*, on the clean faces of conductors", "what_changes": "the face", "about": "These values are gathered from the members' own records, and the series may have further members that aren't given here. A pair of members is compared in the methods that have both. The methods disagree on it if two put it in opposite orders, each by more than any stated margin, and it's otherwise too close to tell if one is within that margin. Signs are counted likewise. A percentage is null where the mean size is within the margin. Agreement between methods doesn't show that they're right.", "quantities": [{"quantity": "the energy of 7 CH4(g) + SiH4(g) + 2 H2O(g) + 6 HF(g) → Si(CH3)2(OC(CF3)(CHC(CF3)(O)))* + 17.5 H2(g), in eV", "methods_and_checks": ["Plane-wave PAW DFT. rev-vdW-DF2 made the structures and vibrations, from starts that learned potentials proposed, and r²SCAN+rVV10, optB88-vdW and RPBE are single points on those structures. optB88-vdW is close kin to rev-vdW-DF2, so their agreement shows little, and RPBE has no dispersion, so it binds large fragments too weakly. A star marks what is adsorbed. Each fragment is alone in its cell on a clean face, where a film that grows is crowded and rough. Energies are electronic, with no zero-point energy unless they say so. Against 9 binding energies of H, O and small molecules on Ru, Rh and Ir, derived from measurements, the mean absolute error was 0.33 eV (29% of the mean size) in rev-vdW-DF2, 0.49 (43%) in r²SCAN+rVV10, 0.33 (29%) in optB88-vdW and 0.29 (25%) in RPBE. In rev-vdW-DF2, all of them were too strong. RPBE's error is mostly that of NH₃ and two alkanes, which it binds too weakly or not at all. In rev-vdW-DF2, 7 differences between them of over 0.2 eV (0.61 on average) were 25% off, and 100% had the right sign. So rev-vdW-DF2 missed our pass mark (0.2 eV and 25%, with differences under 50% off and 85% right in sign). Trends between faces are barely tested. No measured case had a halogen, a precursor or a large ligand, or was on Mo or a compound."], "members": [{"member": "Cu(111)", "rev-vdW-DF2": 8.95, "r²SCAN+rVV10": 9.02, "optB88-vdW": 8.53, "RPBE": 13.39}, {"member": "Ir(111)", "rev-vdW-DF2": 6.8, "r²SCAN+rVV10": 6.85, "optB88-vdW": 6.47, "RPBE": 11.5}, {"member": "Ru(0001)", "rev-vdW-DF2": 6.51, "r²SCAN+rVV10": 6.65, "optB88-vdW": 6.28, "RPBE": 11.43}], "agreement": {"margin": 0.05, "all methods but RPBE": {"on_each_member's_sign": {"agree": 3, "disagree": 0}, "on_each_pair's_order": {"agree": 3, "disagree": 0}}, "all methods": {"on_each_member's_sign": {"agree": 3, "disagree": 0}, "on_each_pair's_order": {"agree": 3, "disagree": 0}}, "r²SCAN+rVV10 against rev-vdW-DF2": {"on_each_member's_sign": {"agree": 3, "disagree": 0}, "on_each_pair's_order": {"agree": 3, "disagree": 0}, "mean_difference": 0.0867, "mean_absolute_difference_as_percent_of_the_mean_size": 1.2, "mean_absolute_difference_in_changes_between_members_as_percent_of_their_mean_size": 3.7}, "optB88-vdW against rev-vdW-DF2": {"on_each_member's_sign": {"agree": 3, "disagree": 0}, "on_each_pair's_order": {"agree": 3, "disagree": 0}, "mean_difference": -0.327, "mean_absolute_difference_as_percent_of_the_mean_size": 4.4, "mean_absolute_difference_in_changes_between_members_as_percent_of_their_mean_size": 7.8}, "RPBE against rev-vdW-DF2": {"on_each_member's_sign": {"agree": 3, "disagree": 0}, "on_each_pair's_order": {"agree": 3, "disagree": 0}, "mean_difference": 4.69, "mean_absolute_difference_as_percent_of_the_mean_size": 63.2, "mean_absolute_difference_in_changes_between_members_as_percent_of_their_mean_size": 19.7}}}]}